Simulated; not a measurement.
{"formula": "Cu2Ga2Se3S", "space_group": "C2", "property": "point defect", "of": {"defect": "Ni on Cu's site"}, "method": {"name": "DD-RSH-CAM supercell at one k-point, with the atoms held where r²SCAN left them after a search in PBEsol, and corrected for its size", "program": "VASP 6.6.1, with our DFT code for the band gap and the permittivities, and pydefect 0.10.1 for the correction", "known_error": "Only four levels of V to Ni in semiconductors were checked, which were 0.5 eV from measured ones on average and up to 1.2."}, "notes": ["Charges from +3 to −1 were calculated, in a supercell of 48 atoms whose images lie 10.3 Å apart. There, at one mean-value k-point, away from Γ, VASP relaxed 21 defect structures with PBEsol, and then, with r²SCAN, the best at each charge that the defect held. A relaxation stops, often at its first step in the second functional, once it is predicted to gain under 4 meV more in the first or 8 meV in the second, and that gain is counted. One that runs out of steps may have up to 50 meV left. The size correction (after Kumagai and Oba) uses a static permittivity of 11.0 to 11.8 by axis.", "Where Ni has a partly filled d or f shell, its levels are less sure, since its structures and spins are r²SCAN's, and a hybrid too can misplace such a shell.", "Only the nearest neighbours are listed, so longer bonds may be left out.", "The remaining notes are on the crystal's structure and ground state.", "r²SCAN puts Cu's and Ag's filled d levels too high, so such a compound's gap is typically 0.6 to 1.1 eV too narrow, and can close."], "structure": {"cell": {"a": 12.236, "b": 5.542, "c": 5.526, "beta": 116.53}, "sites": [["Cu", "4c", 0.1177, 0, 0.8518], ["Ga", "4c", 0.1232, 0.4804, 0.3787], ["Se", "2a", 0, 0.7396, 0], ["Se", "4c", 0.2502, 0.735, 0.7568], ["S", "2b", 0, 0.2409, 0.5]], "relaxed_in": "r²SCAN", "starting_structure": "a calculated one from the Open Quantum Materials Database"}, "values": {"host_band_gap_eV": 2.08, "stable_charges": [1, 0], "transition_levels": [{"charges": "+1/0", "above_valence_band_eV": 1.56, "below_conduction_band_eV": 0.52}]}, "ground_state": {"method": "r²SCAN", "program": "our DFT code", "energy_above_hull_meV_per_atom": 4, "magnetic_order": "none"}, "notes_on_the_results": {"notes": ["VASP then ran DD-RSH-CAM on three of the defect's structures and on the perfect cell, with the atoms held. Those are the states that were stable in r²SCAN or might become so, and the hybrid hasn't tested any other charge. The valence-band top is the perfect cell's highest level, moved by r²SCAN's step from its k-point to the true top, and the gap of 2.1 eV is DD-RSH-CAM's by our DFT code. DD-RSH-CAM's share of exact exchange falls from 100% at short range to 11% at long range, which is the inverse of the crystal's electronic permittivity, and is half way between at 0.4 Å. In our tests DD-RSH-CAM gives Cu₂O its measured gap, but makes those of CuCl, CuBr and CuI 0.5 to 0.8 eV too wide.", "As the Fermi level rises through the gap, the defect's charge goes from +1 to 0. (+1/0) lies 1.56 eV above the valence-band top and 0.52 eV below the conduction-band bottom. No negative state was found to be stable in the gap.", "Counting from the valence-band top, the study from r²SCAN's energies, in HSE06's gap of 1.5 eV, has (+1/0) at 0.69 eV; (0/−1) at 1.50 eV. That puts (+1/0) 0.85 eV and (0/−1) 0.04 eV below HSE06's conduction-band bottom.", "At a charge of +1, with two unpaired electrons and 95% of the atoms' spin on one Ni, it has 1 S at 2.25 Å and 3 Se at 2.41 Å, where Cu had 1 S at 2.27 Å and 3 Se at 2.42 Å. At a charge of 0, with one unpaired electron and 98% of the atoms' spin on one Ni, it has 1 S at 2.23 Å and 3 Se at 2.39 Å, where Cu had 1 S at 2.27 Å and 3 Se at 2.42 Å."]}, "run_times": {"this_property": ["Our DFT code, r²SCAN DFPT permittivity and Born charges with their ground state (8 atoms, 245 k-points, further k-points of its own for the field's response): 87 s on 16 vCPUs (AMD EPYC).", "Our DFT code, RPA@r²SCAN dielectric matrix at one q-point with its ground state (8 atoms, 4 k-points, 699 empty bands, 150 eV screening cutoff): 12 s on 16 vCPUs (AMD EPYC).", "Our DFT code, DD-RSH-CAM single point (8 atoms, 5×5×5 k-mesh): 1.8 min on 16 vCPUs (AMD EPYC).", "Our DFT code, r²SCAN single point (8 atoms, 60 k-points): 14 s on 4 vCPUs (AMD EPYC).", "Our DFT code, HSE06 single point (8 atoms, 5×5×5 k-mesh): 1.7 min on 16 vCPUs (AMD EPYC).", "Our DFT code, r²SCAN single point with band energies (8 atoms, 135 k-points, bands at 4 k-points): 16 s on 4 vCPUs (AMD EPYC).", "Our DFT code, r²SCAN DFPT Γ-point phonons, permittivity and Born charges with their ground state (8 atoms, 245 k-points, further k-points of its own for the field's response): 2.4 min on 16 vCPUs (AMD EPYC).", "pydefect, finite-size charge corrections, 24 runs: 1 to 3 s each on 4 vCPUs (AMD EPYC), summing to 53 s.", "Its runs, timed or not, include those on the perfect crystal, and the semilocal search for the defect's structures."]}}